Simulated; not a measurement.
{"formula": "Li3Ni3FeO8", "space_group": "P-1", "property": "Bader charges", "method": {"name": "r²SCAN+U (U = 2.4 eV on Ni and 2.5 eV on Fe), with Bader's analysis of the density", "program": "our DFT code", "known_error": "In our tests on over 100 crystals, our DFT code's and VASP's mean charges of an element differed by 0.01 e in the median, and by about 0.3 e at most, in perchlorates, where our DFT code's match a calculation with all the electrons."}, "notes": ["Sites are numbered by element in the order of the structure's list, and are given only where an element's atoms differ by 0.05 e or more.", "A Bader charge is not an oxidation state: in a salt it's usually smaller, and in an alloy it also counts how the atoms share the space.", "Our own script averages the atoms' charges, and gives any maximum of the density on a bond between two like atoms of a non-metal or metalloid to those atoms.", "The remaining notes are on the crystal's structure and ground state.", "In our tests on oxides, the gap in r²SCAN with a U missed measured ones by 0.5 eV on average, and was about as often too wide as too narrow.", "r²SCAN+U can choose the wrong magnetic order, or give one to a crystal that really has none."], "caution": "The crystal's structure or ground state is in some doubt; see the notes after the results.", "structure": {"cell": {"a": 5.729, "b": 5.738, "c": 5.756, "alpha": 118.89, "beta": 90.5, "gamma": 119.63}, "sites": [["Li", "1a", 0, 0, 0], ["Li", "1c", 0, 0.5, 0], ["Li", "1d", 0.5, 0, 0], ["Ni", "1b", 0, 0, 0.5], ["Ni", "1f", 0.5, 0, 0.5], ["Ni", "1g", 0, 0.5, 0.5], ["Fe", "1h", 0.5, 0.5, 0.5], ["O", "2i", 0.2022, 0.9502, 0.7154], ["O", "2i", 0.2424, 0.5119, 0.7309], ["O", "2i", 0.249, 0.5374, 0.2914], ["O", "2i", 0.2526, 0.0112, 0.287]], "relaxed_in": "r²SCAN+U (U = 2.4 eV on Ni and 2.5 eV on Fe)", "starting_structure": "a calculated one from the Materials Project"}, "values": {"mean_charges_e": {"Li": 0.91, "Ni": 1.46, "Fe": 1.9, "O": -1.13}, "charges_of_unlike_sites_e": {"Ni1": 1.44, "Ni2": 1.44, "Ni3": 1.51, "O1": -1.07, "O2": -1.16, "O3": -1.09, "O4": -1.19}, "mean_basin_volumes_Å3": {"Li": 2.9, "Ni": 7.2, "Fe": 7.4, "O": 12.3}}, "ground_state": {"method": "r²SCAN+U", "program": "our DFT code", "energy_above_hull_meV_per_atom": 34, "magnetic_order": "ferrimagnetic"}, "notes_on_the_results": {"notes": ["The remaining notes are on the crystal's structure and ground state.", "The crystal's relaxation began in space group C2/m with 15 atoms in the primitive cell, and didn't keep that symmetry.", "Against the structure on which the magnetic orders were first compared, the lowest one's relaxation strains the crystal by up to 1.3% and shifts atoms by up to 0.18 Å."]}, "run_times": {"this_property": ["Our DFT code, r²SCAN+U single point with Bader charges (15 atoms, 750 k-points, spin-polarised): 3.3 min on 16 vCPUs (Intel Xeon)."]}}